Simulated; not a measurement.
{"formula": "AsP", "space_group": "R3m", "property": "relaxed structure and formation energy", "method": {"name": "r²SCAN+rVV10", "program": "dft", "known_error": "On layered crystals in our tests, it missed measured formation enthalpies by 0.08 eV per atom and volumes by 1.9% on average. Its competing phases and elements may have used any of our builds. Put on one zero, their energies agreed within 0.13 meV per atom in nine of ten, but about one magnetic run in fifty ended in another state."}, "notes": ["DFT took every step of the relaxation. No distortion of lower symmetry was looked for, except any that an order of spins or orbitals brings, so the crystal may be unstable against one.", "The hull is built from a list of measured and predicted phases of these elements, in the same method. Most of those were relaxed by a learned potential and then loosely by DFT, which in a few left the potential's cell as it was.", "The states at the Fermi level are averaged over about 0.1 eV.", "The formation energy is relative to grey As and black P (measured enthalpies usually start from red P or else from white P, which lies higher)."], "caution": "Some of these results are doubtful; see the notes after them.", "values": {"formation_energy_eV_per_atom": 0.071, "energy_above_hull_meV_per_atom": 71, "cohesive_energy_eV_per_atom": 3.23, "band_gap_eV": 0.0, "states_at_fermi_level_per_eV_per_atom": 0.07, "unenhanced_sommerfeld_coefficient_mJ_per_K2_per_mol_of_atoms": 0.17, "density_g_per_cm3": 4.61, "volume_Å3_per_atom": 19.09, "magnetic_order": "none", "dimensions_of_bonding": 2, "is_polar": true, "nearest_neighbours_Å": {"As–P": 2.42}, "neighbours": {"As": "3 P at 2.42 Å", "P": "3 As at 2.42 Å"}, "lowest_mixture_of_other_formulas": [{"formula": "As", "share_of_atoms": 0.5}, {"formula": "P", "share_of_atoms": 0.5}], "energy_above_that_mixture_meV_per_atom": 71}, "measured": ["Measured on AsP (alloy, Cmce): band gap 0.23 eV (FTIR absorption).", "Measured on P0.5As0.5 (alloy, Cmce): band gap 0.26 eV (absorption edge from polarised infrared reflection)."], "structure": {"cell": {"a": 3.631, "c": 10.032}, "sites": [["As", "3a", 0, 0, 0], ["P", "3a", 0, 0, 0.4534]], "relaxed_in": "r²SCAN+rVV10", "before_relaxation": {"source": "a calculated one from the Alexandria database", "space_group": "R3m", "cell": {"a": 3.666, "c": 10.156}, "sites": [["As", "3a", 0, 0, 0], ["P", "3a", 0, 0, 0.4535]]}}, "notes_on_the_results": {"notes": ["Through its 3 P, As shares corners with 6 As (As–P–As 97°).", "The strongest bonds, judged by their lengths, form layers, and the shortest contact between those is As–P at 3.00 Å.", "Started from a learned potential's guess instead, DFT relaxes the crystal into another form, which isn't clearly lower.", "Another structure of this formula, one from the Materials Project in space group C2/m, lies 46 meV per atom below the crystal. That structure has a formation energy of 0.025 eV per atom and 21.6 Å³ per atom, and is listed with 4 atoms in its primitive cell. On its own mesh of k-points, that structure's gap is 0.1 eV in r²SCAN+rVV10 (a full calculation, which looks between those k-points, may find it up to 1 eV narrower, or closed).", "No moments survive from a start with parallel spins.", "It has no gap, as the valence and conduction bands overlap, by at least 0.54 eV."]}, "run_times": {"relaxation_and_ground_state": ["The learned potential PET-MAD, first guess at the structure, which DFT may not use (2 atoms): 13 s on 4 vCPUs (AMD EPYC).", "r²SCAN+rVV10 single point, 6 runs (2 atoms): from 5 s (196 k-points, spin-polarised) to 10 s (12×12×12 k-mesh, spin-polarised, light settings) on 4 vCPUs (Intel Xeon), summing to 37 s.", "r²SCAN+rVV10 relaxation, 5 runs (2 atoms): from 9 s (1,024 k-points, 6 steps) to 21 s (14×14×14 k-mesh, 6 steps) on 4 vCPUs (Intel Xeon), summing to 61 s.", "r²SCAN+rVV10 relaxation (2 atoms, 18×18×18 k-mesh, 4 steps): 11 s on 16 vCPUs (Intel Xeon).", "r²SCAN+rVV10 single point with band energies, 2 runs (2 atoms, 11×11×11 k-mesh): 5 s (bands at 27 k-points) and 10 s (bands at 580 k-points) on 4 vCPUs (Intel Xeon).", "r²SCAN+rVV10 single point with band energies (2 atoms, 11×11×11 k-mesh, bands at 2,046 k-points): 12 s on 16 vCPUs (Intel Xeon).", "Together these used 15 vCPU-minutes."]}}